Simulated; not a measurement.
{"formula": "In3Sn", "space_group": "C2/m", "property": "relaxed structure and formation energy", "method": {"name": "r²SCAN", "program": "dft", "known_error": "On alloys and other crystals with few anions or none in our tests, it missed measured formation enthalpies by 0.05 eV per atom and volumes by 1.5% on average. Its competing phases and elements may have used any of our builds. Put on one zero, their energies agreed within 0.13 meV per atom in nine of ten, but about one magnetic run in fifty ended in another state."}, "notes": ["A learned potential took the relaxation's first steps, and DFT finished it. No distortion of lower symmetry was looked for, except any that an order of spins or orbitals brings, so the crystal may be unstable against one.", "The values with spin–orbit coupling rest on a further run, with no atom moved. All the others leave it out.", "The hull is built from a list of measured and predicted phases of these elements, in the same method. Most of those were relaxed by a learned potential and then loosely by DFT, which in a few left the potential's cell as it was.", "The states at the Fermi level are averaged over about 0.1 eV.", "A label such as In1 counts that element's sites, in the structure's order.", "The formation energy is relative to tetragonal In and grey Sn.", "r²SCAN puts grey tin, the reference for Sn, about 0.1 eV per atom too far below white tin, the metal (against the real difference in Mehl et al., arXiv:2010.07168). So a metal's formation energy can be about 0.1 eV too high for each Sn atom, as our fit to measured intermetallics also finds, with a wide scatter. That changes its energy above the hull only where elemental Sn is a competing phase."], "values": {"formation_energy_eV_per_atom": 0.058, "energy_above_hull_meV_per_atom": 72, "cohesive_energy_eV_per_atom": 2.56, "band_gap_eV": 0.0, "states_at_fermi_level_per_eV_per_atom": 0.45, "unenhanced_sommerfeld_coefficient_mJ_per_K2_per_mol_of_atoms": 1.07, "density_g_per_cm3": 7.23, "volume_Å3_per_atom": 26.61, "magnetic_order": "none", "formation_energy_with_spin_orbit_eV_per_atom": 0.059, "band_gap_with_spin_orbit_eV": 0.0, "states_at_fermi_level_with_spin_orbit_per_eV_per_atom": 0.46, "dimensions_of_bonding": 3, "is_polar": false, "nearest_neighbours_Å": {"In–In": 3.21, "In–Sn": 3.24}, "neighbours": {"In1": "8 In (2 at 3.21, 2 at 3.26 and 4 at 3.41 Å) and 4 Sn at 3.43 Å [cuboctahedron]", "In2": "9 In at 3.21 to 3.45 Å and 3 Sn (1 at 3.24 and 2 at 3.40 Å) [cuboctahedron]", "Sn": "10 In (2 at 3.24, 4 at 3.40 and 4 at 3.43 Å) and 2 Sn at 3.26 Å [cuboctahedron]"}, "lowest_mixture_of_other_formulas": [{"formula": "In", "space_group": "Cmce", "share_of_atoms": 0.75, "formation_energy_eV_per_atom": -0.019, "lies_below_the_elements_reference": true, "structure_is_by_analogy": true}, {"formula": "Sn", "share_of_atoms": 0.25}], "energy_above_that_mixture_meV_per_atom": 72}, "measured": ["Measured on In3Sn (I4/mmm): band gap 0 eV (a metal, no gap)."], "structure": {"cell": {"a": 10.886, "b": 3.255, "c": 6.031, "beta": 95.2}, "sites": [["In", "2a", 0, 0, 0], ["In", "4i", 0.2491, 0, 0.7521], ["Sn", "2d", 0, 0.5, 0.5]], "relaxed_in": "r²SCAN", "before_relaxation": {"source": "a calculated one from the Alexandria database", "space_group": "C2/m", "cell": {"a": 11.315, "b": 3.228, "c": 6.021, "beta": 93.8}, "sites": [["In", "2a", 0, 0, 0], ["In", "4i", 0.2493, 0, 0.7512], ["Sn", "2d", 0, 0.5, 0.5]]}}, "notes_on_the_results": {"notes": ["Another structure of this formula, one from the Materials Project in space group C2/m too, lies 5 meV per atom above the crystal, which counts as a tie, and has nearly the same volume.", "No lower state came from starting with parallel or opposed spins."]}, "run_times": {"relaxation_and_ground_state": ["The learned potential PET-MAD, first guess at the structure, which DFT may not use (4 atoms): 12 s on 4 vCPUs (AMD EPYC).", "r²SCAN single point, 6 runs: from 7 s (4 atoms, 324 k-points, light settings) to 17 s (8 atoms, 162 k-points, spin-polarised, light settings) on 4 vCPUs, summing to 64 s.", "r²SCAN single point, 3 runs (8 atoms, spin-polarised, light settings): from 7 s to 9 s (both of those: 192 k-points) on 16 vCPUs (AMD EPYC), summing to 24 s.", "r²SCAN relaxation, 2 runs (4 atoms): 9 s (384 k-points, 10 steps) and 24 s (2,000 k-points, 9 steps) on 16 vCPUs (AMD EPYC).", "r²SCAN single point with band energies (4 atoms, 432 k-points, bands at 551 k-points): 7 s on 16 vCPUs (AMD EPYC).", "r²SCAN single point with density of states (4 atoms, 1,500 k-points): 11 s on 16 vCPUs (AMD EPYC).", "r²SCAN+SOC single point with density of states (4 atoms, 1,500 k-points): 27 s on 16 vCPUs (AMD EPYC).", "Together these used 32 vCPU-minutes."]}}